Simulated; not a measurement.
{"formula": "Pb2Sb2O7", "space_group": "Ima2", "property": "large polarons", "method": {"name": "r²SCAN, by Fröhlich's model and Feynman's solution of it, from the band masses, the Born charges and the vibrations at Γ", "program": "dft", "known_error": "In our tests on six simple semiconductors and halides, the electrons' coupling lay within 20% of the value that follows from measurements in five (listed by Devreese, arXiv:cond-mat/0004497) and was half of it in CuCl (whose measured phonon we took from memory), and holes, edges of d or f bands and compounds of Pb, Bi or Po weren't tested."}, "notes": ["Spin–orbit coupling is left out. Where an edge is made of the levels of Pb or Sb, other than s levels, it can change that carrier's mass severalfold, and the other values change with the mass.", "Masses are in electron masses, at the polar phonons' energy from each band edge, and α is the Fröhlich coupling. The model leaves out short-range forces, which can trap a carrier whatever its α.", "Here k is in the reciprocal vectors of the cell that is given.", "The remaining notes are on the crystal's structure and ground state.", "The gap in r²SCAN is typically 20 to 30% too narrow, by our tests."], "structure": {"cell": {"a": 10.47, "b": 7.903, "c": 7.505}, "sites": [["Pb", "4a", 0, 0, 0], ["Pb", "4b", 0.25, 0.2072, 0.2797], ["Sb", "4a", 0, 0, 0.5134], ["Sb", "4b", 0.25, 0.7477, 0.2613], ["O", "4b", 0.25, 0.6587, 0.5122], ["O", "8c", 0.0891, 0.2136, 0.5063], ["O", "8c", 0.1159, 0.577, 0.2132], ["O", "8c", 0.1215, 0.572, 0.8142]], "relaxed_in": "r²SCAN", "starting_structure": "a calculated one from the Materials Project"}, "values": {"electron_frohlich_coupling": 2.47, "electron_polaron_binding_meV": 126, "electron_polaron_mass_m_e": 1.3, "hole_frohlich_coupling": null, "hole_polaron_binding_meV": null, "hole_polaron_mass_m_e": null, "mean_longitudinal_polar_phonon_meV": 49}, "ground_state": {"method": "r²SCAN", "program": "dft", "energy_above_hull_meV_per_atom": 4, "magnetic_order": "none"}, "notes_on_the_results": {"notes": ["ε∞ is 4.97 and ε₀ is 24.2, and 1/ε∞ − 1/ε₀, as a mean over directions, is 0.159. The longitudinal polar modes that screen most lie between 14 and 88 meV. One mean stands for them only roughly.", "Electrons, at a point near k = (0, 0.33, 0): the conductivity mass is 0.78, and α uses ⟨√m⟩² = 0.78. Summed over the polar modes, α is 2.47, and with a mean phonon of 49 meV the length √(ħ/2mω) is 10.0 Å. The polaron is bound by 126 meV, and its mass is 1.3.", "Holes, at a point near k = (0, 0, 0.25): the conductivity mass is 1.8, and α uses ⟨√m⟩² = 2.3. Summed over the polar modes, α is 4.27, and with a mean phonon of 49 meV the length √(ħ/2mω) is 5.8 Å. The polaron is bound by 224 meV, and its mass is 8.3. With the band's anisotropy, the coupling is taken to add to the polaron's mass as α = 5.33 would in a round band. By direction and band, the masses run from about 0.84 to 7.0 or more, so one mass stands for them only roughly. So heavy a carrier, with so short a length, may really be a small polaron, which this model doesn't describe. None of these numbers for the holes counts as a value, since in r²SCAN another valley at the zone-boundary point k = (1, 0, 0), or a flat stretch of the band, lies within 0.05 eV of their edge, and the model leaves that out."]}, "run_times": {"this_property": ["r²SCAN DFPT Γ-point phonons, permittivity and Born charges with their ground state (22 atoms, 48 k-points, further k-points of its own for the field's response): 53 s on 16 vCPUs (AMD EPYC).", "r²SCAN single point with band energies, 2 runs (22 atoms, 3×3×3 k-mesh): 16 s (bands at 99 k-points) and 62 s (bands at 105 k-points) on 16 vCPUs.", "r²SCAN single point with band energies, 4 runs (22 atoms, 3×3×3 k-mesh): from 17 s (bands at 1 k-point) to 25 s (bands at 4 k-points) on 4 vCPUs (Intel Xeon), summing to 84 s.", "Together these used 41 vCPU-minutes."]}}